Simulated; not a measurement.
{"formula": "Li2YNpF8", "space_group": "I-4", "property": "relaxed structure and formation energy", "method": {"name": "r²SCAN", "program": "dft", "known_error": "On compounds of Pa to Cm in our tests, with or without rVV10, it missed over 50 measured formation enthalpies by 0.07 to 0.08 eV per atom and 147 volumes by 2.2% on average."}, "notes": ["A learned potential took the relaxation's first steps, and DFT finished it. No distortion of lower symmetry was looked for, except any that an order of spins or orbitals brings, so the crystal may be unstable against one.", "The values with spin–orbit coupling rest on a further run, with no atom moved and the spins started along c. All the others leave it out. With Pa to Cm we haven't tested the coupling's effect on the formation energy against measurement, and it can differ much between functionals and between programs.", "The hull is built from a list of measured and predicted phases of these elements, in the same method. Most of those were relaxed by a learned potential and then loosely by DFT, which in a few left the potential's cell as it was.", "In our tests the cohesive energies of 22 transition metals missed by 0.4 eV per atom on average, and a compound carries its elements' errors in proportion.", "In our tests the cohesive energies of Th to Cm missed by up to 1 eV per atom.", "A label such as Li1 counts that element's sites, in the structure's order.", "The formation energy is relative to bcc Li, hcp Y (ferromagnetic in r²SCAN, unlike the real metal; the moments lower that metal by about 40 meV per Y atom), α-Np and F₂ molecules.", "Our list of phases has no other structure of this formula, so none was compared.", "A partly filled 5f shell has several states in r²SCAN, and a calculation can end in one that is up to 0.1 eV per atom above the lowest, with another gap and another ranking of the magnetic orders.", "The moments on neptunium are the spins alone, without the orbital moment, which opposes the spin and is usually as large or larger. The real moments on neptunium, and their order, may be quite different, or they may vanish.", "Neptunium has no stable isotope, so this crystal is radioactive.", "With spin–orbit coupling a gap in r²SCAN is usually too narrow, so it needn't be nearer the real one than the gap without.", "r²SCAN can choose the wrong magnetic order, or give one to a crystal that really has none."], "caution": "Some of these results are doubtful; see the notes after them.", "structure": {"cell": {"a": 5.228, "c": 11.128}, "sites": [["Li", "2a", 0, 0, 0], ["Li", "2c", 0, 0.5, 0.25], ["Y", "2b", 0, 0, 0.5], ["Np", "2d", 0, 0.5, 0.75], ["F", "8g", 0.149, 0.2233, 0.3353], ["F", "8g", 0.1691, 0.7233, 0.9241]], "relaxed_in": "r²SCAN", "before_relaxation": {"source": "a calculated one from the Alexandria database", "space_group": "I-4", "cell": {"a": 5.309, "c": 11.208}, "sites": [["Li", "2a", 0, 0, 0], ["Li", "2c", 0, 0.5, 0.25], ["Y", "2b", 0, 0, 0.5], ["Np", "2d", 0, 0.5, 0.75], ["F", "8g", 0.1548, 0.2218, 0.3359], ["F", "8g", 0.1722, 0.7224, 0.9223]]}}, "values": {"formation_energy_eV_per_atom": -3.933, "energy_above_hull_meV_per_atom": 31, "cohesive_energy_eV_per_atom": 5.49, "band_gap_eV": 2.05, "gap_is_direct": false, "least_direct_gap_eV": 2.06, "density_g_per_cm3": 5.37, "volume_Å3_per_atom": 12.67, "magnetic_order": "ferromagnetic", "kind_of_order_is_decided_in_this_method": false, "net_moment_μB_per_formula_unit": 4.0, "formation_energy_with_spin_orbit_eV_per_atom": -3.911, "band_gap_with_spin_orbit_eV": 1.88, "dimensions_of_bonding": 3, "is_polar": false, "nearest_neighbours_Å": {"Li–F": 1.89, "Y–F": 2.25, "Np–F": 2.37}, "neighbours": {"Li1": "4 F at 1.89 Å [LiF₄ tetrahedron, angles 101 to 127°]", "Li2": "4 F at 1.90 Å [LiF₄ tetrahedron, angles 104 to 120°]", "Y": "8 F (4 at 2.25 and 4 at 2.31 Å) [YF₈ triangular dodecahedron]", "Np": "8 F (4 at 2.37 and 4 at 2.43 Å) [NpF₈ triangular dodecahedron]", "F1": "1 Li at 1.90 Å, 1 Y at 2.31 Å and 1 Np at 2.37 Å", "F2": "1 Li at 1.89 Å, 1 Y at 2.25 Å and 1 Np at 2.43 Å"}, "shortest_distances_of_other_pairs_Å": {"Li–Y": 3.7, "Li–Np": 3.7, "Li–Li": 3.82, "Y–Np": 3.82}, "lowest_mixture_of_other_formulas": [{"formula": "LiYF4", "space_group": "I4_1/a", "share_of_atoms": 0.5, "formation_energy_eV_per_atom": -4.058, "structure_is_from": "the Materials Project"}, {"formula": "NpF3", "space_group": "P6_3cm", "share_of_atoms": 0.333, "formation_energy_eV_per_atom": -4.219, "structure_is_by_analogy": true}, {"formula": "LiF", "space_group": "Fm-3m", "share_of_atoms": 0.167, "formation_energy_eV_per_atom": -3.171, "structure_is_from": "the Materials Project"}], "energy_above_that_mixture_meV_per_atom": 31}, "notes_on_the_results": {"notes": ["Through its 4 F, each Li shares corners with 4 Y and 4 Np. Through its 8 F, Y shares edges with 4 Np, and corners with 8 Li. Through its 8 F, Np shares edges with 4 Y, and corners with 8 Li.", "The magnetic order is undecided, since the lowest states are too close to rank with confidence.", "A distortion to a lower symmetry strains the crystal by up to 0.8% and shifts atoms by up to 0.04 Å, which is averaged out in the structure that is given.", "The band gap is indirect, from the zone-boundary point k = (0, 0, 1) to the zone-boundary point k = (0.5, 0.5, 0). Both edges of the gap belong to the majority spin. The least direct gap within one spin lies at the zone-boundary point k = (0.5, 0.5, 0). r²SCAN puts the filled 5f levels of neptunium too high and the empty ones too low, so the real gap may be much wider than r²SCAN's, as it was by 1.5 to 2 eV in our tests of three dioxides. Here k is in the reciprocal axes of the conventional cell."]}, "run_times": {"relaxation_and_ground_state": ["The learned potential PET-OMat, first guess at the structure, which DFT may not use (12 atoms): 7 s on 4 vCPUs (AMD EPYC).", "r²SCAN single point, 8 runs (spin-polarised): from 53 s (12 atoms, 72 k-points, light settings) to 2.4 min (24 atoms, 32 k-points, light settings) on 4 vCPUs (Intel Xeon), summing to 11 min.", "r²SCAN single point, 5 runs (spin-polarised): from 72 s (24 atoms, 36 k-points, light settings) to 4.2 min (24 atoms, 140 k-points) on 16 vCPUs (Intel Xeon), summing to 12 min.", "r²SCAN relaxation, 2 runs (spin-polarised): 51 s (12 atoms, 75 k-points, 6 steps) and 7.4 min (24 atoms, 40 k-points, 9 steps) on 16 vCPUs (Intel Xeon).", "r²SCAN single point with band energies, 2 runs (12 atoms, 294 k-points, spin-polarised): 2.1 min (bands at 197 k-points) and 2.4 min (bands at 14 k-points) on 16 vCPUs (Intel Xeon).", "r²SCAN single point with band energies (12 atoms, 48 k-points, bands at 16 k-points, spin-polarised): 1.8 min on 4 vCPUs (Intel Xeon).", "r²SCAN+SOC single point with band energies, 2 runs (12 atoms, 48 k-points): 2.4 min (bands at 16 k-points) and 6.7 min (with a search for the band edges over many further k-points) on 16 vCPUs (Intel Xeon).", "Together these used 10 vCPU-hours."]}}